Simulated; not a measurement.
{"formula": "CrFe2Rh", "space_group": "Pmm2", "property": "relaxed structure and formation energy", "method": {"name": "r²SCAN", "program": "dft", "known_error": "On magnetic metals in our tests, it missed measured formation enthalpies by 0.08 eV per atom and volumes by 2% on average. Its competing phases and elements may have used any of our builds. Put on one zero, their energies agreed within 0.13 meV per atom in nine of ten, but about one magnetic run in fifty ended in another state."}, "notes": ["A learned potential took the relaxation's first steps, and DFT finished it. No distortion of lower symmetry was looked for, except any that an order of spins or orbitals brings, so the crystal may be unstable against one.", "The hull is built from a list of measured and predicted phases of these elements, in the same method. Most of those were relaxed by a learned potential and then loosely by DFT, which in a few left the potential's cell as it was.", "In our tests the cohesive energies of 22 transition metals missed by 0.4 eV per atom on average, and a compound carries its elements' errors in proportion.", "The states at the Fermi level are averaged over about 0.1 eV.", "A label such as Fe1 counts that element's sites, in the structure's order.", "The formation energy is relative to antiferromagnetic bcc Cr, ferromagnetic bcc Fe and fcc Rh.", "Our list of phases has no other structure of this formula, so none was compared.", "r²SCAN puts the magnetic metals Cr, Fe and Co too low in energy beside many of their compounds, so one that has been made can seem unstable, most of all where that element is among its competing phases. In our tests, the formation energies of CoSb, Co₂P, Zr₂Co, HfCo₂, FeGe, FeSi and Cr₃Si lay about 0.1 to 0.2 eV per atom above measured ones, but those of Pt's alloys with Cr or Fe (CrPt₃, FePt, FePt₃ and Fe₃Pt) lay about as far below.", "r²SCAN can give a metal moments that are too large, or that the real one lacks, and can choose the wrong order."], "structure": {"cell": {"a": 2.79, "b": 3.395, "c": 5.444}, "sites": [["Cr", "1a", 0, 0, 0], ["Fe", "1a", 0, 0, 0.4868], ["Fe", "1d", 0.5, 0.5, 0.2426], ["Rh", "1d", 0.5, 0.5, 0.7371]], "relaxed_in": "r²SCAN", "before_relaxation": {"source": "a calculated one from the Alexandria database", "space_group": "Pmm2", "cell": {"a": 2.701, "b": 3.483, "c": 5.312}, "sites": [["Cr", "1a", 0, 0, 0], ["Fe", "1a", 0, 0, 0.4689], ["Fe", "1d", 0.5, 0.5, 0.232], ["Rh", "1d", 0.5, 0.5, 0.7347]]}}, "values": {"formation_energy_eV_per_atom": 0.019, "energy_above_hull_meV_per_atom": 167, "cohesive_energy_eV_per_atom": 4.55, "band_gap_eV": 0.0, "states_at_fermi_level_per_eV_per_atom": 0.89, "unenhanced_sommerfeld_coefficient_mJ_per_K2_per_mol_of_atoms": 2.1, "density_g_per_cm3": 8.58, "volume_Å3_per_atom": 12.89, "magnetic_order": "ferrimagnetic", "kind_of_order_is_decided_in_this_method": true, "net_moment_μB_per_formula_unit": 3.07, "dimensions_of_bonding": 3, "is_polar": true, "nearest_neighbours_Å": {"Cr–Fe": 2.56, "Fe–Fe": 2.57, "Fe–Rh": 2.59}, "neighbours": {"Cr": "6 Fe (4 at 2.56, 1 at 2.65 and 1 at 2.79 Å), 4 Rh at 2.62 Å and 2 Cr at 2.79 Å [cuboctahedron]", "Fe1": "6 Fe (4 at 2.57 and 2 at 2.79 Å), 4 Rh at 2.59 Å and 2 Cr at 2.65 and 2.79 Å [cuboctahedron]", "Fe2": "4 Cr at 2.56 Å, 6 Fe (4 at 2.57 and 2 at 2.79 Å) and 2 Rh at 2.69 and 2.75 Å [cuboctahedron]", "Rh": "6 Fe (4 at 2.59, 1 at 2.69 and 1 at 2.75 Å), 4 Cr at 2.62 Å and 2 Rh at 2.79 Å [cuboctahedron]"}, "lowest_mixture_of_other_formulas": [{"formula": "Fe5Rh3", "space_group": "Cmmm", "share_of_atoms": 0.5, "formation_energy_eV_per_atom": -0.212, "structure_is_from": "Alexandria"}, {"formula": "Fe3Rh", "space_group": "P4/mmm", "share_of_atoms": 0.25, "formation_energy_eV_per_atom": -0.165, "structure_is_from": "Alexandria"}, {"formula": "Cr", "share_of_atoms": 0.25}], "energy_above_that_mixture_meV_per_atom": 167}, "run_times": {"relaxation_and_ground_state": ["The learned potential PET-OMat, first guess at the structure, which DFT may not use (4 atoms): 8 s on 4 vCPUs (AMD EPYC).", "r²SCAN single point (4 atoms, 180 k-points, spin-polarised): 1.8 min on 4 vCPUs (Intel Xeon).", "r²SCAN relaxation, 3 runs (spin-polarised, 7 steps): from 9 s (4 atoms, 756 k-points) to 39 s (4 atoms, 3,978 k-points) on 16 vCPUs, summing to 77 s.", "r²SCAN single point, 25 runs (light settings): from 8 s (4 atoms, 630 k-points) to 64 s (8 atoms, 330 k-points, spin-polarised) on 4 vCPUs (Intel Xeon), summing to 11 min.", "r²SCAN single point (8 atoms, 825 k-points, spin-polarised): 21 s on 16 vCPUs (Intel Xeon).", "r²SCAN single point with band energies (4 atoms, 3,978 k-points, bands at 632 k-points, spin-polarised): 35 s on 16 vCPUs (Intel Xeon).", "Together these used 88 vCPU-minutes."]}}